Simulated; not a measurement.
{"formula": "Y2Ir3Pd2B4", "space_group": "Fmmm", "property": "orbital make-up of the electronic states", "method": {"name": "r²SCAN, with Löwdin's projections of the states", "program": "our DFT code", "known_error": "In our tests on 61 crystals, our DFT code and VASP agreed within 0.05 eV on a centre and 1 point on a share nine times in ten, but another choice of orbitals often changes a share by 10 to 60% of itself, and typically moves a centre by 0.1 eV, or by 0.3 for an early metal's d and 0.7 for a metal's p."}, "notes": ["Our DFT code projects the states on free atoms' orbitals, made orthogonal by Löwdin's method, and our own script averages over energy, so counts and shares are approximate.", "A shell's centre is the mean energy of the middle 80% of its filled states, over all its element's atoms, and its marks are the means around their 10% and 90% points. Its count includes its share of the bonds, so a formally empty shell has one too.", "Energies are from the Fermi level, and states are counted down to −12 eV, or −17 for Y 4d and B 2p. A shell may have gaps between its marks, so its centre is a mean and needn't be a level. Weight in a distant band can pull a mark far out, and the centre too.", "Densities of states are of both spins, and are converged to about 5%, except beside narrow peaks and in dips. Those at the Fermi level are averaged over about 0.1 eV, so beside a steep edge they take in its tail.", "The rest of the states lies in shells that aren't named, such as most elements' outer s, or in no orbital, as between the atoms. Most metals' empty p shells aren't projected on, so their neighbours' counts and shares take in part of that weight.", "The d shell of Y is wide enough to take in part of the neighbours' states, so its weight in the filled states and at the Fermi level can be too high.", "These states are calculated without spin–orbit coupling, which would split Ir 5d."], "structure": {"cell": {"a": 5.392, "b": 9.99, "c": 11.375}, "sites": [["Y", "8i", 0, 0, 0.3527], ["Ir", "4a", 0, 0, 0], ["Ir", "8f", 0.25, 0.25, 0.25], ["Pd", "8e", 0.25, 0.25, 0], ["B", "16m", 0, 0.1456, 0.1408]], "relaxed_in": "r²SCAN", "starting_structure": "a calculated one from the Open Quantum Materials Database"}, "values": {"filled_shells": {"Y 4d": {"electrons_per_atom": 2.0, "centre_eV": -3.2, "lower_mark_eV": -8.0, "upper_mark_eV": -0.2}, "Ir 5d": {"electrons_per_atom": 7.8, "centre_eV": -4.32, "lower_mark_eV": -7.4, "upper_mark_eV": -2.0}, "Pd 4d": {"electrons_per_atom": 9.1, "centre_eV": -4.07, "lower_mark_eV": -6.4, "upper_mark_eV": -2.2}, "B 2p": {"electrons_per_atom": 2.5, "centre_eV": -4.77, "lower_mark_eV": -7.3, "upper_mark_eV": -1.5}}, "states_at_the_fermi_level_per_eV_per_atom": 0.42, "mean_states_per_eV_per_atom_in_ranges_from_the_fermi_level": {"−1.5 to 0 eV": 0.26, "−0.3 to 0 eV": 0.43, "0 to 0.3 eV": 0.46, "0 to 1.5 eV": 0.48}, "shares_at_the_fermi_level_percent": {"Y 4d": 34, "Ir 5d": 21, "Pd 4d": 15, "B 2p": 15, "the rest": 15}, "states_at_the_fermi_level_per_eV_per_atom_of_its_element": {"Y 4d": 0.79, "Ir 5d": 0.32, "Pd 4d": 0.36, "B 2p": 0.17}}, "ground_state": {"method": "r²SCAN", "program": "our DFT code", "energy_above_hull_meV_per_atom": 81, "magnetic_order": "none"}, "notes_on_the_results": {"notes": ["Within 1.5 eV of the Fermi level the density of states, per eV and atom and averaged over about 0.1 eV, is highest (0.60) at +1.15 eV. Within 1.5 eV of the Fermi level it is lowest (0.12) at −1.05 eV."]}, "run_times": {"this_property": ["Our DFT code, r²SCAN single point with density of states (11 atoms, 8×8×8 k-mesh, 15×15×15 k-mesh for the density of states): 57 s on 16 vCPUs (Intel Xeon)."]}}